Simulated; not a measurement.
{"formula": "MgHgS2", "space_group": "Cm", "property": "elastic stiffness", "method": {"name": "r²SCAN, from the stresses under strains of about 1% with the atoms relaxed, at 0 K", "program": "dft", "known_error": "In our tests of r²SCAN on semiconductors and insulators without moments, the bulk modulus was typically 6% from the measured one (167 crystals), and the shear modulus 4%, mostly too high (57)."}, "notes": ["The constants are the independent ones, in Voigt's notation, with x along a and y in the plane of a and b.", "The first three moduli are a polycrystal's, as Hill's means of Reuss's and Voigt's bounds, and they give the sound speeds and the Debye temperature. The hydrostatic bulk modulus is a single crystal's, in the limit of zero pressure. The minimum conductivity is Cahill's estimate of what vibrations alone would carry in the same solid fully disordered, at high temperature, and isn't the crystal's.", "An elastically stable crystal can still have unstable vibrations.", "The values leave out spin–orbit coupling.", "The remaining notes are on the crystal's structure and ground state.", "The gap in r²SCAN is typically 20 to 30% too narrow, by our tests."], "structure": {"cell": {"a": 13.597, "b": 4.113, "c": 7.047, "beta": 100.27}, "sites": [["Mg", "2a", 0, 0, 0], ["Mg", "2a", 0.2533, 0, 0.7495], ["Hg", "2a", 0.5029, 0, 0.5053], ["Hg", "2a", 0.7493, 0, 0.2364], ["S", "2a", 0.0709, 0, 0.7035], ["S", "2a", 0.3114, 0, 0.4403], ["S", "2a", 0.5571, 0, 0.1745], ["S", "2a", 0.8171, 0, 0.9194]], "relaxed_in": "r²SCAN", "starting_structure": "a calculated one from the Alexandria database"}, "values": {"bulk_modulus_GPa": 58.5, "shear_modulus_GPa": 17.6, "young_modulus_GPa": 47.9, "poisson_ratio": 0.36, "elastically_stable": true, "elastic_constants_GPa": {"C11": 92.8, "C12": 39.5, "C13": 43.8, "C22": 89.3, "C23": 49.3, "C33": 79.4, "C44": 23.2, "C55": 18.7, "C66": 13.1, "C15": 2.7, "C25": 6.5, "C35": -9.5, "C46": 6.3}, "density_g_per_cm3": 4.95, "hydrostatic_bulk_modulus_GPa": 58.5, "bulk_modulus_bounds_GPa": [58.5, 58.5], "shear_modulus_bounds_GPa": [15.5, 19.6], "universal_anisotropy_index": 1.3, "bulk_over_shear_modulus": 3.33, "young_moduli_along_x_y_z_GPa": [64.1, 49.2, 36.4], "linear_compressibilities_along_x_y_z_per_TPa": [5.53, 5.16, 6.42], "longitudinal_sound_speed_km_per_s": 4.07, "transverse_sound_speed_km_per_s": 1.88, "mean_sound_speed_km_per_s": 2.12, "debye_temperature_K": 218, "minimum_lattice_thermal_conductivity_W_per_m_K": 0.52}, "ground_state": {"method": "r²SCAN", "program": "dft", "energy_above_hull_meV_per_atom": 36, "magnetic_order": "none"}, "run_times": {"this_property": ["r²SCAN relaxation in a fixed cell for the elastic constants, 9 runs (8 atoms, 96 k-points): from 9 s (2 steps) to 22 s (5 steps) on 16 vCPUs (AMD EPYC), summing to 2.3 min."]}}